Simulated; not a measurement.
{"formula": "MgGa2O4", "space_group": "P4_122", "property": "point defect", "of": {"defect": "Li on Mg's site"}, "method": {"name": "HSE06 supercell at one k-point, with the atoms held where r²SCAN left them after a search in PBEsol, and corrected for its size", "program": "VASP 6.6.1, with our DFT code for the band gap and the permittivities, and pydefect 0.10.1 for the correction", "known_error": "Only two deep acceptors' levels were checked, which were 0.06 and 0.13 eV deeper than measured; it binds localised holes less deeply than our study in r²SCAN, by up to 2 eV in the widest gaps."}, "notes": ["Charges from +3 to −1 were calculated, in a supercell of 112 atoms whose images lie 11.7 Å apart. There, at one mean-value k-point, away from Γ, VASP relaxed 16 defect structures with PBEsol, and then, with r²SCAN, the best at each charge that the defect held. A relaxation stops, often at its first step in the second functional, once it is predicted to gain under 4 meV more in the first or 8 meV in the second, and that gain is counted. One that runs out of steps may have up to 50 meV left. The size correction (after Kumagai and Oba) uses a static permittivity of 9.5 to 9.6 by axis.", "This Li has no valence electron left to give once the defect's charge is −1, so at +1 the further holes are on the host's atoms. Only the nearest neighbours are listed, so longer bonds may be left out.", "The remaining notes are on the crystal's structure and ground state.", "The gap in r²SCAN is typically 20 to 30% too narrow, by our tests."], "caution": "Some of these results are doubtful; see the notes after them.", "structure": {"cell": {"a": 5.849, "c": 8.264}, "sites": [["Mg", "4a", 0, 0.2448, 0], ["Ga", "4b", 0.5, 0.2427, 0], ["Ga", "4c", 0.2533, 0.2533, 0.375], ["O", "8d", 0.0106, 0.2579, 0.751], ["O", "8d", 0.258, 0.4865, 0.9899]], "relaxed_in": "r²SCAN", "starting_structure": "a calculated one from the Open Quantum Materials Database"}, "values": {"host_band_gap_eV": 4.76, "stable_charges": [1, 0, -1], "transition_levels": [{"charges": "+1/0", "above_valence_band_eV": 0.9, "below_conduction_band_eV": 3.86}, {"charges": "0/-1", "above_valence_band_eV": 0.96, "below_conduction_band_eV": 3.79}]}, "ground_state": {"method": "r²SCAN", "program": "our DFT code", "energy_above_hull_meV_per_atom": 0, "magnetic_order": "none"}, "notes_on_the_results": {"notes": ["VASP then ran HSE06 on four of the defect's structures and on the perfect cell, with the atoms held. Those are the states that were stable in r²SCAN or might become so, and the hybrid hasn't tested any other charge. The valence-band top is the perfect cell's highest level, moved by r²SCAN's step from its k-point to the true top, and the gap of 4.8 eV is HSE06's by our DFT code.", "As the Fermi level rises through the gap, the defect's charge goes from +1 to 0, then −1. (+1/0) lies 0.90 eV above the valence-band top and 3.86 eV below the conduction-band bottom. (0/−1) lies 0.96 eV above the valence-band top and 3.79 eV below the conduction-band bottom.", "Counting from the valence-band top, the study from r²SCAN's energies, in the same gap, has (+1/0) unsettled at 0.12 eV; (0/−1) at 1.53 eV. That study's energy at a charge of 0 isn't plain r²SCAN's, whose self-interaction tends to spread a carrier. The trapped hole's energy is taken from its orbital, as calculated in the same structure without that carrier.", "At a charge of −1, it has 6 O at 2.04 to 2.10 Å, where Mg had 6 O at 2.04 to 2.07 Å. At a charge of 0, with one unpaired electron and 69% of the atoms' spin on one O, it has 5 O at 1.91 to 2.11 Å, where Mg had 6 O at 2.04 to 2.07 Å (of which 1 O is now 2.42 Å away). At a charge of +1, it has 6 O at 1.93 to 2.11 Å, where Mg had 6 O at 2.04 to 2.07 Å, and 2 O atoms have moved 0.8 Å off their sites, and two O have formed a bond of 1.53 Å.", "At a charge of +1, HSE06 leaves a force of 1.1 eV/Å, net of any in the perfect cell, on an atom, so that state might gain up to some tenths of an eV by relaxing. With self-interaction taken out, the study in r²SCAN traps a hole 1.53 eV from the valence-band top, at a charge of 0. Methods can differ by half an eV or more on such a carrier, even on one structure.", "The charge 0 is stable by only 0.03 eV, which is within this method's error, so it may not be stable at all. In the study in r²SCAN, the last hole at a charge of +1 is bound hardly more deeply, if at all, than one that traps itself in the perfect crystal, which gains 0.57 eV with its self-interaction avoided. So it may belong or pass to the host, and that charge may not be stable. HSE06 often makes so wide a gap too narrow, by a few tenths of an eV or, in the widest, by over 2 eV, so levels may lie further from one edge or both than is given, and one just inside the true gap may be missed."]}, "run_times": {"this_property": ["Our DFT code, r²SCAN single point (28 atoms, 36 k-points): 18 s on 4 vCPUs (AMD EPYC).", "Our DFT code, HSE06 single point (28 atoms, 32 k-points): 75 s on 16 vCPUs (AMD EPYC).", "Our DFT code, r²SCAN single point with band energies (28 atoms, 64 k-points, bands at 4 k-points): 19 s on 4 vCPUs (Intel Xeon).", "Our DFT code, r²SCAN DFPT Γ-point phonons, permittivity and Born charges with their ground state (28 atoms, 36 k-points, further k-points of its own for the field's response): 76 s on 16 vCPUs (AMD EPYC).", "pydefect, finite-size charge corrections, 26 runs: 2 to 5 s each on 4 vCPUs (AMD EPYC), summing to 64 s.", "Its runs, timed or not, include those on the perfect crystal, and the semilocal search for the defect's structures."]}}